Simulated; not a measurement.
{"formula": "Mg4TeSe2S", "space_group": "P-4m2", "property": "point defect", "of": {"defect": "Se vacancy"}, "method": {"name": "DD-RSH-CAM supercell at one k-point, with the atoms held where r²SCAN+rVV10 left them after a search in PBEsol, and corrected for its size", "program": "VASP 6.6.1, with our DFT code for the band gap and the permittivities, and pydefect 0.10.1 for the correction", "known_error": "Seven anion vacancies' levels were 0.2 eV from measured ones on average."}, "notes": ["Charges from +2 to −4 were calculated, in a supercell of 48 atoms whose images lie 9.5 Å apart. There, at one mean-value k-point, away from Γ, VASP relaxed 20 defect structures with PBEsol, and then, with r²SCAN+rVV10, the best at each charge that the defect held. A relaxation stops, often at its first step in the second functional, once it is predicted to gain under 4 meV more in the first or 8 meV in the second, and that gain is counted. One that runs out of steps may have up to 50 meV left. The size correction (after Kumagai and Oba) uses a static permittivity of 6.8 to 6.9 by axis.", "Only the nearest neighbours are listed, so longer bonds may be left out.", "The remaining notes are on the crystal's structure and ground state.", "The gap in r²SCAN+rVV10 is typically 20 to 30% too narrow, by our tests."], "structure": {"cell": {"a": 4.259, "c": 11.794}, "sites": [["Mg", "2g", 0, 0.5, 0.1467], ["Mg", "2g", 0, 0.5, 0.6077], ["Te", "1a", 0, 0, 0], ["Se", "2f", 0.5, 0.5, 0.2702], ["S", "1d", 0, 0, 0.5]], "relaxed_in": "r²SCAN+rVV10", "starting_structure": "a calculated one, made by putting other elements into a structure from the Materials Project or the Crystallography Open Database and relaxing it with the learned potential PET-OMat"}, "values": {"host_band_gap_eV": 3.64, "stable_charges": [2, 0, -1], "transition_levels": [{"charges": "+2/0", "above_valence_band_eV": 1.85, "below_conduction_band_eV": 1.79}, {"charges": "0/-1", "above_valence_band_eV": 3.45, "below_conduction_band_eV": 0.19}]}, "ground_state": {"method": "r²SCAN+rVV10", "program": "our DFT code", "energy_above_hull_meV_per_atom": 48, "magnetic_order": "none"}, "notes_on_the_results": {"notes": ["VASP then ran DD-RSH-CAM on five of the defect's structures and on the perfect cell, with the atoms held. Those are the states that were stable in r²SCAN or might become so, and the hybrid hasn't tested any other charge. The valence-band top is the perfect cell's highest level, moved by r²SCAN's step from its k-point to the true top, and the gap of 3.6 eV is DD-RSH-CAM's by our DFT code. These values leave out spin–orbit coupling, which narrows the ground state's gap by 0.05 eV. DD-RSH-CAM's share of exact exchange falls from 100% at short range to 23% at long range, which is the inverse of the crystal's electronic permittivity, and is half way between at 0.4 Å.", "As the Fermi level rises through the gap, the defect's charge goes from +2 to 0, then −1. (+2/0) lies 1.85 eV above the valence-band top and 1.79 eV below the conduction-band bottom. It takes more than one electron at once (negative U), and there the charge +1 lies 0.14 eV higher. (0/−1) lies 3.45 eV above the valence-band top and 0.19 eV below the conduction-band bottom.", "Counting from the valence-band top, the study from r²SCAN+rVV10's energies, in HSE06's gap of 2.9 eV, has (+2/0) at 1.19 eV. That puts (+2/0) 1.67 eV below HSE06's conduction-band bottom.", "At a charge of +2, one Mg atom nearby moves 1.1 Å away from the site, and then has 1 Se at 2.49 Å and 2 Te at 2.66 Å, while 3 other Mg atoms move 0.6 to 1.1 Å away from the site. At a charge of 0, its 4 nearest Mg (at first 2.58 Å away) move about 0.3 Å inwards. At a charge of −1, with one unpaired electron and 69% of the atoms' spin on four Mg and four S, its 4 nearest Mg (at first 2.58 Å away) move about 0.4 Å inwards."]}, "run_times": {"this_property": ["Our DFT code, r²SCAN DFPT permittivity and Born charges with their ground state (8 atoms, 100 k-points, further k-points of its own for the field's response): 27 s on 16 vCPUs (AMD EPYC).", "Our DFT code, RPA@r²SCAN dielectric matrix at one q-point with its ground state (8 atoms, 4 k-points, 893 empty bands, 150 eV screening cutoff): 17 s on 16 vCPUs (Intel Xeon).", "Our DFT code, DD-RSH-CAM single point (8 atoms, 50 k-points): 39 s on 16 vCPUs (Intel Xeon).", "Our DFT code, DD-RSH-CAM's screened stand-in single point with band energies (8 atoms, 50 k-points, bands at 3 k-points): 67 s on 16 vCPUs (Intel Xeon).", "Our DFT code, r²SCAN single point, 2 runs (8 atoms): 8 s (50 k-points) and 14 s (196 k-points) on 4 vCPUs (AMD EPYC).", "Our DFT code, r²SCAN single point with band energies, 2 runs (8 atoms, 50 k-points): 8 s (bands at 11 k-points) and 14 s (bands at 41 k-points) on 4 vCPUs (AMD EPYC).", "Our DFT code, HSE06 single point with band energies (8 atoms, 50 k-points, bands at 3 k-points): 52 s on 16 vCPUs (AMD EPYC).", "Our DFT code, r²SCAN single point with band energies (8 atoms, 147 k-points, bands at 4 k-points): 11 s on 4 vCPUs (AMD EPYC).", "Our DFT code, r²SCAN DFPT Γ-point phonons, permittivity and Born charges with their ground state (8 atoms, 100 k-points, further k-points of its own for the field's response): 35 s on 16 vCPUs (AMD EPYC).", "pydefect, finite-size charge corrections, 26 runs: 2 to 4 s each on 4 vCPUs, summing to 60 s.", "Its runs, timed or not, include those on the perfect crystal, and the semilocal search for the defect's structures."]}}